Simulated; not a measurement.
{"formula": "NaGa(CO3)2", "space_group": "R-3", "property": "spin–orbit splittings at the band edges", "method": {"name": "r²SCAN with spin–orbit coupling", "program": "dft", "known_error": "In our tests on 11 semiconductors with no atom heavier than tellurium, r²SCAN's split-off energies were typically 5% under the measured ones (in Carrier and Wei, arXiv:cond-mat/0403409), while its gaps are usually too narrow, and its spin splittings have had only one test against measurement (Sakano et al., arXiv:1205.3005)."}, "notes": ["The bands, and so the gap, were made self-consistent with spin–orbit coupling, with no atom moved.", "The crystal has an inversion, which with time reversal keeps every level twofold, so no band's spins are split.", "Coordinates of k are in the reciprocal axes of the conventional cell.", "The remaining notes are on the crystal's structure and ground state.", "The gap in r²SCAN is typically 20 to 30% too narrow, by our tests."], "structure": {"cell": {"a": 4.681, "c": 15.915}, "sites": [["Na", "3a", 0, 0, 0], ["Ga", "3b", 0, 0, 0.5], ["C", "6c", 0, 0, 0.2368], ["O", "18f", 0.0354, 0.2902, 0.2385]], "relaxed_in": "r²SCAN", "starting_structure": "a calculated one, made by putting other elements into a structure from the Materials Project or the Crystallography Open Database and relaxing it with the learned potential PET-OMat"}, "values": {"r²SCAN_gap_without_the_coupling_eV": 4.64, "r²SCAN_gap_with_the_coupling_eV": 4.64, "valence_top_at": "near k = (0.58, −0.39, 0.14)", "conduction_bottom_at": "zone-boundary point k = (0, 0, 1.5)", "valence_spin_splitting_meV": 0, "valence_spin_splitting_coefficient_α_eV_Å": 0, "conduction_spin_splitting_meV": 0, "conduction_spin_splitting_coefficient_α_eV_Å": 0}, "ground_state": {"method": "r²SCAN", "program": "dft", "energy_above_hull_meV_per_atom": 0, "magnetic_order": "none"}, "notes_on_the_results": {"notes": ["Without the coupling, neither edge is a threefold level that lies clear of the other bands, so no split-off energy is given."]}, "run_times": {"this_property": ["r²SCAN+SOC single point with band energies (10 atoms, 100 k-points, with a search for the band edges over many further k-points): 7 s on 16 vCPUs (Intel Xeon)."]}}